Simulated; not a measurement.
{"material": "amorphous C₆₉H₃₁ at 1.988 g/cm³", "nominal_atomic_percent": {"C": 69.0, "H": 31.0}, "how_its_cells_were_made": "Learned potentials (NEPs) cooled 6 melts of about 129 atoms (starting temperature 4000 K) at 35 K/ps, at the stated density. Of several coolings of each, the amorphous one of lowest energy was annealed by the learned potential PET-MAD. The amorphous ones were 6 from NEP89. VASP, in r²SCAN+rVV10 without spin, then relaxed each glass's atoms at 0 K. Springs hindered gas molecules from forming while it was hot. The density is an input. So fast a quench leaves far more dangling bonds than a real film has, and the composition may really crystallise or unmix.", "cells": 6, "density": {"method": "It's an input.", "g_per_cm3": 1.99}, "pressure": {"method": "The static pressure at that density, in r²SCAN+rVV10 by our DFT code.", "known_error": "It was within 1.5 GPa of VASP's in 19 films. It depends on the quench, and isn't a prediction of a deposited film's stress.", "gpa": 7.0}, "thermal_conductivity": {"method": "Calculated by the harmonic theory of Allen and Feldman, in r²SCAN+rVV10 without spin, by our plane-wave PAW DFT code. That relaxed each cell's atoms again at its volume, to 0.003 eV/Å, and found its force constants by perturbation theory, at 500 eV and the k-point (¼, ¼, ¼). They were interpolated to 4×4×4 wavevectors. The long-ranged forces of the Born charges are left out in every cell, where the filled and empty levels at that k-point, which may be a defect's, lie within 0.5 eV, and the levels there are smeared by 0.05 eV. A mode's diffusivity sums its couplings to the others by the heat flux, and we gave that sum's delta function a Gaussian's standard deviation of 2.6 meV, which is four spacings of the lower half of the modes. The modes have Bose–Einstein statistics, and the structure is frozen at every temperature. Anharmonicity, the long free paths of sound waves, any electrons' heat and a film's interfaces are left out.", "known_error": "It failed its check, and can read far too low. For 17 films of silicon nitride, silicon and carbon at room temperature, it gave a median 0.7 of the measured value, and 0.4 to 1.0 for eight in ten. It told them apart no better than one constant does. Hydrogenated silicon came out at a third of the measured value, and a bulk diamond-like carbon at under a tenth. Three carbon films read 0.8 to 1.5 at room temperature, and 0.4 to 0.9 at 100 K.", "numerical_tests": "In tests on ten networks' cells, more k-points moved the value at 300 K by 1% or less, and the Born charges' forces by up to 3%. Twice the atoms raised silicon's by 11%. VASP's force constants, with our own sum, agreed within about 1% in one cell.", "cautions": ["Some of these results are doubtful; see the notes after them."], "at_300_k_w_per_m_k": 1.29, "its_standard_error_over_the_cells": 0.04, "by_cell_at_300_k_w_per_m_k": {"1": 1.47, "2": 1.27, "3": 1.32, "4": 1.23, "5": 1.31, "6": 1.15}, "thermal_diffusivity_at_300_k_mm2_per_s": 0.718, "by_temperature_w_per_m_k": {"100 K": 0.401, "150 K": 0.664, "200 K": 0.905, "250 K": 1.11, "300 K": 1.29, "400 K": 1.56, "500 K": 1.75, "600 K": 1.87}, "notes_on_the_results": {"cautions": ["In cells 1, 2, 3 and 4, halving or doubling the Gaussian changes the value at 100 K by 10 to 14%."]}}, "minimum_thermal_conductivity": {"method": "Cahill and Pohl's formula, for comparison, with the speeds of sound from Voigt's averages of VASP's r²SCAN+rVV10 elastic constants. For those a learned potential proposed how the ions follow a strain.", "known_error": "For 17 films, the value at 300 K was a median 0.75 of the measured one, and 0.55 to 1.5 for eight in ten. It told them apart no better than one constant does.", "longitudinal_and_transverse_speeds_km_per_s": [10.3, 5.71], "at_300_k_w_per_m_k": 1.9, "at_high_temperature_w_per_m_k": 3.3}, "thermodynamics": {"method": "Our harmonic sums over the same r²SCAN+rVV10 modes of our DFT code, at constant volume.", "known_error": "They weren't checked against measurements. They leave out anharmonicity, expansion, the glass transition and the configurational entropy.", "heat_capacity_j_per_g_k": {"100 K": 0.191, "150 K": 0.358, "200 K": 0.538, "250 K": 0.722, "300 K": 0.905, "400 K": 1.24, "500 K": 1.53, "600 K": 1.75}, "vibrational_entropy_at_300_k_j_per_k_and_mole_of_atoms": 5.35, "zero_point_energy_mev_per_atom": 212.0}, "vibrations": {"method": "Our sums over the same harmonic r²SCAN+rVV10 modes and Allen–Feldman diffusivities of our DFT code, with the cells pooled. A participation ratio is 1 where all atoms share a mode's energy equally.", "known_error": "They weren't checked against measurements. In four cells of various glasses, VASP's wavenumbers agreed within about 5 cm⁻¹ (root mean square). So small a cell describes the lowest band poorly, and overstates a localised mode's participation ratio.", "columns": ["per cent of the modes", "their mean diffusivity in mm²/s", "per cent of the conductivity at 300 K", "their mean participation ratio at Γ"], "by_wavenumber_per_cm": {"0 to 200": [4.6, 1.222, 24.3, 0.32], "200 to 400": [10.0, 0.849, 31.9, 0.38], "400 to 600": [11.3, 0.711, 22.6, 0.41], "600 to 800": [12.0, 0.578, 13.3, 0.38], "800 to 1000": [11.5, 0.366, 4.9, 0.27], "1000 to 1200": [10.0, 0.268, 1.8, 0.26], "1200 to 1400": [15.1, 0.167, 0.9, 0.22], "1400 to 1600": [11.7, 0.094, 0.2, 0.15], "1600 to 1800": [3.5, 0.035, 0.0, 0.06], "2800 to 3000": [1.0, 0.001, 0.0, 0.01], "3000 to 3200": [6.7, 0.003, 0.0, 0.01], "3200 to 3400": [2.5, 0.001, 0.0, 0.01], "3400 to 3600": [0.1, 0.0, 0.0, 0.01]}}, "run_times": ["r²SCAN+rVV10 relaxation, perturbation theory and Allen–Feldman sums in our DFT code, 6 runs (129 atoms): 478 to 540 s each on 16 vCPUs (AMD EPYC)."]}